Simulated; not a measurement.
{"formula": "Dy2Te4O11", "space_group": "C2/c", "property": "Bader charges", "method": {"name": "r²SCAN, with Bader's analysis of the density", "program": "our DFT code", "known_error": "In our tests on ten compounds of lanthanides with 4f in the core, our DFT code's charge on the lanthanide was 0.03 to 0.08 e higher than VASP's, and no other element's differed by more."}, "notes": ["A Bader charge is not an oxidation state: in a salt it's usually smaller, and in an alloy it also counts how the atoms share the space.", "Our own script averages the atoms' charges, and gives any maximum of the density on a bond between two like atoms of a non-metal or metalloid to those atoms.", "The values leave out spin–orbit coupling.", "The remaining notes are on the crystal's structure and ground state.", "Dy is calculated as trivalent, with its 4f electrons held in the core, so their moment and levels are left out. Its PAW file is pslibrary's, regenerated with an added f projector that was set by agreement with VASP.", "The gap in r²SCAN is usually too narrow, but the 4f levels that are left out, above all Pr's and Tb's, can really lie inside a wide gap, and make the real one narrower still.", "The ground state's values with spin–orbit coupling are our DFT code's without it, plus the changes that VASP finds in r²SCAN, since our DFT code can't add it with our PAW files that hold 4f electrons in the core."], "values": {"mean_charges_e": {"Dy": 2.29, "Te": 2.36, "O": -1.27}, "mean_basin_volumes_Å3": {"Dy": 12.9, "Te": 17.4, "O": 13.7}}, "structure": {"cell": {"a": 12.385, "b": 5.123, "c": 16.126, "beta": 105.69}, "sites": [["Dy", "8f", 0.1184, 0.2481, 0.0364], ["Te", "8f", 0.121, 0.2208, 0.6983], ["Te", "8f", 0.1288, 0.2191, 0.3745], ["O", "4e", 0, 0.6516, 0.25], ["O", "8f", 0.0238, 0.082, 0.5955], ["O", "8f", 0.0704, 0.39, 0.4555], ["O", "8f", 0.1466, 0.4439, 0.1669], ["O", "8f", 0.208, 0.0454, 0.9465], ["O", "8f", 0.2465, 0.0636, 0.6259]], "relaxed_in": "r²SCAN", "starting_structure": "a measured one from the Crystallography Open Database"}, "ground_state": {"method": "r²SCAN", "program": "our DFT code", "energy_above_hull_meV_per_atom": 0, "magnetic_order_without_4f_moments": "none"}, "run_times": {"this_property": ["Our DFT code, r²SCAN single point with Bader charges (34 atoms, 108 k-points): 36 s on 16 vCPUs (AMD EPYC)."]}}